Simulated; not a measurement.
{"title": "Selective deposition: binding and first reactions of MoCp₂H₂ [bis(cyclopentadienyl)dihydridomolybdenum] on bare W(110)", "notation": "A star marks what is bound to the surface. Cp is cyclopentadienyl.", "series": [{"series": "Selective deposition: MoCp₂H₂ [bis(cyclopentadienyl)dihydridomolybdenum] on each surface", "what_changes": "the surface"}, {"series": "Selective deposition: each precursor on bare W(110)", "what_changes": "the precursor"}], "method": {"slab": "The slab was cut from the bulk crystal, with 4 atomic layers. The lowest 2 are held at the bulk's places. For this record DFT relaxed all but the 32 held atoms of the slab's 64 (W₆₄), in a periodic cell of 10.95 by 10.95 Å at 109° (1.13 nm²) that is 27.5 Å high.", "dft": "Plane-wave PAW DFT, with a cutoff of 510 eV (around which the plane waves fade out), a 3×3 mesh of k-points centred on Γ, Gaussian smearing of 0.2 eV and a dipole correction. Each gas is one molecule in a box, at the same cutoff. Structures were converged on r²SCAN+rVV10's own forces, to 0.03 eV/Å unless a doubt says otherwise, by our optimiser, in which a learned potential only chooses the next point. Each energy is then a single point with a search for lower electronic states, magnetic ones included. The values in optB88-vdW, rev-vdW-DF2 and RPBE are such single points on r²SCAN+rVV10's structures, and not those methods' own minima or saddles. RPBE has no dispersion term, so can put a state that dispersion binds, as it does a large adsorbed molecule, far too high. The values on a finer k-mesh are single points on the same structures.", "search_for_poses": "Poses of the whole molecule were proposed by the learned potential PET-MAD-S 1.6.0 and another learned potential, from 240 starts and by brief heating. DFT relaxed 7 of the lowest. The bound state is the lowest that stayed whole, of those and of the reactions' own starts, and a lower one may exist.", "search_for_reactions": "The sorts of reaction were chosen by rule, from the molecule's groups and the face's sites. Each was searched with the potential PET-MAD (PET-MAD-S 1.6, learned from r²SCAN without spin), with D3(BJ) added, from many docked starts at a few sites of each kind and from the lowest poses, by climbing from half-made bonds and by driving them. DFT followed the likeliest paths of the likeliest sorts, going by their tops and by how firmly their products are held. A product is its own path's, and a lower one may lie at another site. A saddle has a negative curvature in DFT, and was followed down on both sides. No barrier was searched for between the gas, the bound state and a path's own start. A lower path, or another reaction altogether, may exist.", "warnings": "The optimiser's points go through the program's interface for dynamics, which can warn of a trajectory's energy whenever the search jumps to an unrelated structure. A real change of electronic state at a given structure shows against its single point, and is then listed as a doubt.", "states": "All of these are r²SCAN+rVV10's, unless a key names another method. An atom's number is its place in the cell, and a bonded neighbour is any atom within about 1.3 times the sum of the covalent radii, which at a saddle can be a mere contact. Energies count from the surface before the step, with any arriving gas far away. An imaginary wavenumber is from DFT's curvature along a direction that the optimiser's model gave, so its size is a lower limit. Where a molecule has no bound empty level, its LUMO is a state of its box. A d band's centre is taken from 10 eV below the Fermi level to 5 eV above. The dipole is the whole cell's, and is positive where its positive end is on top. Lists of vibrations hold the other atoms still, and so can give a smaller imaginary one. Positions are those of the molecule and the atoms that hold it, with the vacuum along +z."}, "known_errors": ["This method's transition states missed our check against measurements: r²SCAN+rVV10 put 18 of 19, mostly of small molecules on silicon and metals, lower against the gas than experiments do, and was off by 0.38 eV on average (76% of their mean size, or 3.7 decades in a rate at 250 °C), and rev-vdW-DF2 by 0.30 eV (59%). A second check judged r²SCAN+rVV10's mean errors by pass marks that we fixed beforehand. Its measurements are mostly of small molecules, and its desorptions mostly of weakly bound ones, near 200 K. The 55 free-energy barriers to desorption from metals were 22% off, mostly too high, which passes, but is no better than guessing one value for all (rev-vdW-DF2 was 30% off, mostly too low, and misses). Without Au and Ag r²SCAN+rVV10's error is 32%, which would miss. The 31 on bare oxides and graphite were 18% off, which passes (rev-vdW-DF2 was 29% off, and misses). The 20 prefactors of desorption were 1.5 decades off, mostly too high, which only just passes, but is no better than guessing one value for all. The 16 free-energy barriers to a first reaction on metals were 26% off, mostly too low, which misses (rev-vdW-DF2 was 26% off, mostly too low, and misses). The 14 free-energy barriers to a layer's decomposition on metals were 51% off, mostly too high, which misses, and is no better than guessing one value for all (rev-vdW-DF2 was 50% off, and misses). The worst was four times too high, in a perfect layer that left its fragments no free site, and 3 more layers gave no value. The 10 chances that a precursor reacts at a collision were 4.2 decades off, too high in 8, which misses, and is no better than guessing one value for all (rev-vdW-DF2 was 4.0 decades off, too high in 8, and misses). About half of those references are our estimates from the dose that saturates a face, whereas the calculation is for its best site. The 12 chances that H₂ or CH₄ reacts at a collision with a metal were 1.6 decades off, too high in 12, which passes (rev-vdW-DF2 was 1.0 decades off, too high in 10, and passes). The 43 full layers' densities were 27% off, which misses. On metals the outcome was right for 42 of 43 molecules that react on heating, and 18 of 27 that leave whole, which misses. Another 5 of its slowest cases hadn't ended. No rate was checked for a precursor of Mo, Ru or Hf, on a native oxide, or for any precursor on a layer.", "In r²SCAN+rVV10, 39 bound states moved by 0.02 eV on average (1% of the binding), and by 0.2 eV at most. The tops of 34 fastest reactions moved by 0.11 eV (11% of the barrier): four were lower by 0.1 to 0.5 eV, and three were higher, the worst by 0.8 and 1.2 eV. Once a slower reaction's top fell by 0.5 eV, which made it the fastest. Both searches share their potentials and their rules for sites, so they can miss the same path.", "Outside the rates, energies are electronic ones, extrapolated to no smearing, with no zero-point, thermal or entropy terms and no spin–orbit coupling. They hold for this slab and coverage, and the slab's size wasn't varied for this case.", "The face is one ideal slab, without steps, defects or impurities other than any that its description names, and it carries one such molecule in each cell.", "These are calculated steps on ideal slabs, and no forecast of whether or where a film grows, even where the methods agree. A rule that we built on such steps called 22 of 50 published cases of selective deposition rightly (44%), where always saying “no selectivity” gets 25."], "doubts": ["Some of these results are doubtful; see the notes after them."], "binding": {"value": {"quantity": "adsorption energy, which is negative where it binds. With its sign turned it's the barrier to desorption, if none lies in the way of adsorption", "eV": {"r²SCAN+rVV10": -5.46, "optB88-vdW": -4.62, "rev-vdW-DF2": -4.85, "RPBE": -2.67, "r²SCAN+rVV10 on a finer k-mesh": -5.39}, "agreement": "The slab's 3 methods with dispersion agree on the sign, and span 0.84 eV, or 15% of r²SCAN+rVV10's value. RPBE, without dispersion, has the same sign as r²SCAN+rVV10."}, "relaxed_poses_above_the_lowest_in_r²SCAN+rVV10_eV": "0.00, 0.51 (it reacted), 0.96 (it reacted), 1.43, 1.94, 2.07, 4.07. These are the relaxations' own energies, before any search for a lower magnetic state.", "held_by": "4 bonds between its Mo and the face's W, 8 bonds between its C and the face's W and 2 bonds between its H and the face's W", "shortest_distances_Å": {"its Mo to the face's W": 2.56, "its C to the face's W": 2.13, "its H to the face's W": 1.91}, "its_most_stretched_bond": "Mo–C, by 105%", "states": {"the surface alone": {"bonded_neighbours_Å": {"W49": "10 W at 2.68 to 3.16", "W59": "10 W at 2.68 to 3.16"}, "bader_charges_e": {"W49": -0.06, "W59": -0.06}, "work_function_eV": 4.99, "d_band_centres_from_the_fermi_level_eV": {"W49": -0.2, "W59": -0.2}, "dipole_e_Å": 0.06}, "the free molecule": {"bonded_neighbours_Å": {"Mo65": "H86 1.68, H87 1.68, 10 C at 2.23 to 2.34", "C78": "H83 1.08, C77 1.41, C79 1.42, Mo65 2.33"}, "bader_charges_e": {"Mo65": 1.34, "C78": -0.1}, "homo_lumo_gap_eV": {"r²SCAN+rVV10": 3.4}}, "the bound molecule": {"bonded_neighbours_Å": {"W49": "Mo65 2.56, 10 W at 2.71 to 3.23", "W59": "C78 2.13, C79 2.47, C77 2.50, 10 W at 2.74 to 3.18", "Mo65": "H86 1.82, H87 1.82, C67 2.35, C66 2.35, C68 2.36, C69 2.36, C70 2.37, C80 2.37, W49 2.56, W54 2.79, W50 3.07, W53 3.08", "C78": "H83 1.08, C77 1.46, C79 1.48, W59 2.13"}, "bader_charges_e": {"W49": 0.03, "W59": 0.36, "Mo65": 0.97, "C78": -0.24, "sum over the atoms from the gas": -1.54}, "work_function_eV": 3.56, "dipole_e_Å": 0.94}}, "vibrations": {"method": "r²SCAN+rVV10, harmonic, with imaginary wavenumbers written as negative", "moving_atoms": "C10H12Mo", "zero_point_energy_less_the_reactants_eV": -0.16, "wavenumbers_per_cm": [3238, 3233, 3210, 3203, 3195, 3168, 3147, 3131, 2924, 2826, 1461, 1450, 1439, 1384, 1374, 1322, 1295, 1276, 1272, 1231, 1167, 1159, 1150, 1129, 1112, 1073, 1065, 1031, 1018, 1012, 997, 989, 969, 944, 921, 914, 905, 889, 850, 846, 843, 832, 827, 820, 793, 740, 706, 690, 684, 620, 610, 604, 593, 476, 403, 351, 337, 326, 317, 233, 225, 214, 181, 173, 129, 121, 80, 52, 29]}, "positions_Å": "W49 -0.02 15.46 12.67; W50 -0.90 18.07 12.75; W53 2.74 15.46 12.71; W54 1.86 18.08 12.74; W55 0.88 20.69 12.64; W58 4.62 18.09 12.74; W59 3.66 20.68 12.72; Mo65 0.78 16.56 14.82; C66 -0.59 16.57 16.74; C67 -0.95 15.44 15.95; C68 0.17 14.56 15.91; C69 1.22 15.16 16.67; C70 0.74 16.38 17.19; H71 -1.22 17.42 16.95; H72 -1.92 15.26 15.51; H73 0.20 13.59 15.44; H74 2.20 14.74 16.82; H75 1.31 17.07 17.80; C76 3.74 18.22 14.82; C77 4.40 19.53 14.81; C78 3.38 20.58 14.84; C79 2.11 19.89 14.49; C80 2.26 18.42 14.88; H81 4.17 17.38 15.37; H82 5.38 19.69 15.23; H83 3.43 21.43 15.50; H84 1.18 20.41 14.83; H85 1.80 18.27 15.87; H86 2.45 15.88 14.56; H87 -0.33 17.98 14.58"}, "reactions": [{"sort": "scission of its Mo–H bond", "equation": "MoCp₂H₂ → MoH(C₅H₅)₂* + H*", "reacting_bonds": {"where_the_path's_search_began": "with only the ligand brought to a W atom bonded to ten W", "bonds_to_break": ["Mo65–H86"], "pairs_that_the_search_drew_together": ["H86–W53"]}, "outcome": "One saddle was found on the path.", "values": [{"quantity": "barrier, from the bound molecule to the highest saddle", "eV": {"r²SCAN+rVV10": 0.4, "optB88-vdW": 0.36, "rev-vdW-DF2": 0.38, "RPBE": 0.35, "r²SCAN+rVV10 on a finer k-mesh": 0.4}, "agreement": "The slab's 3 methods with dispersion span 0.04 eV, or 10% of r²SCAN+rVV10's value."}, {"quantity": "energy of the highest saddle, from the reactants apart", "eV": {"r²SCAN+rVV10": -5.06, "optB88-vdW": -4.26, "rev-vdW-DF2": -4.47, "RPBE": -2.32, "r²SCAN+rVV10 on a finer k-mesh": -4.99}, "agreement": "The slab's 3 methods with dispersion agree on the sign, and span 0.80 eV, or 16% of r²SCAN+rVV10's value. RPBE, without dispersion, has the same sign as r²SCAN+rVV10."}, {"quantity": "reaction energy with all the products on the surface, from the reactants apart", "eV": {"r²SCAN+rVV10": -5.64, "optB88-vdW": -4.75, "rev-vdW-DF2": -4.98, "RPBE": -2.85, "r²SCAN+rVV10 on a finer k-mesh": -5.58}, "agreement": "The slab's 3 methods with dispersion agree on the sign, and span 0.89 eV, or 16% of r²SCAN+rVV10's value. RPBE, without dispersion, has the same sign as r²SCAN+rVV10."}], "notes": ["In the potential, 7 of the 23 paths that were found reached the product with no saddle."], "states": [{"state": "the path's start", "is": "a minimum", "energy_eV": -5.46, "lengths_Å": {"Mo65–H86": 1.82, "H86–W53": 1.91}, "bonded_neighbours_Å": {"W53": "H86 1.91, 10 W at 2.71 to 3.23, Mo65 3.09", "Mo65": "H86 1.82, H87 1.82, C68 2.34, C67 2.35, C69 2.37, C70 2.37, C66 2.37, C80 2.37, W49 2.56, W54 2.79, W50 3.07, W53 3.09", "H86": "Mo65 1.82, W53 1.91"}, "bader_charges_e": {"W53": 0.2, "Mo65": 0.97, "H86": -0.41, "sum over the atoms from the gas": -1.55}, "work_function_eV": 3.57, "dipole_e_Å": 0.94, "other_bonds_since_the_reactants": "W49–Mo65, W50–Mo65, W50–H87, W53–Mo65, W54–Mo65, W54–C79, W54–C80, W55–C79 and 5 more formed, and Mo65–C76, Mo65–C77, Mo65–C78 and Mo65–C79 parted"}, {"state": "the saddle", "is": "a saddle", "energy_eV": -5.06, "lengths_Å": {"Mo65–H86": 2.65, "H86–W53": 1.78}, "imaginary_wavenumber_per_cm": 565, "bonded_neighbours_Å": {"W53": "H86 1.78, 10 W at 2.72 to 3.23, Mo65 3.06", "Mo65": "H87 1.79, C80 2.36, C70 2.37, C69 2.37, C66 2.38, C67 2.38, C68 2.39, W49 2.56, W54 2.71, W50 3.00, W53 3.06", "H86": "W53 1.78"}, "bader_charges_e": {"W53": 0.26, "Mo65": 0.89, "H86": -0.38, "sum over the atoms from the gas": -1.6}, "work_function_eV": 3.68, "dipole_e_Å": 0.87, "other_bonds_since_the_reactants": "W49–Mo65, W50–Mo65, W50–H87, W54–Mo65, W54–C79, W54–C80, W55–C79, W58–C76 and 4 more formed, and Mo65–C76, Mo65–C77, Mo65–C78 and Mo65–C79 parted"}, {"state": "the path's end", "is": "a minimum", "energy_eV": -5.64, "lengths_Å": {"Mo65–H86": 4.07, "H86–W53": 1.92}, "bonded_neighbours_Å": {"W53": "H86 1.92, 10 W at 2.70 to 3.23, Mo65 3.17", "Mo65": "H87 1.80, C70 2.35, C66 2.35, C67 2.37, C69 2.37, C80 2.37, C68 2.39, W49 2.56, W54 2.71, W50 2.91, W53 3.17", "H86": "W53 1.92, W57 2.02, W56 2.07"}, "bader_charges_e": {"W53": 0.21, "Mo65": 0.82, "H86": -0.51, "sum over the atoms from the gas": -1.83}, "work_function_eV": 3.67, "dipole_e_Å": 0.88, "other_bonds_since_the_reactants": "W49–Mo65, W50–Mo65, W50–H87, W53–Mo65, W54–Mo65, W54–C79, W54–C80, W55–C79 and 7 more formed, and Mo65–C76, Mo65–C77, Mo65–C78 and Mo65–C79 parted"}], "vibrations_at_its_top": {"method": "r²SCAN+rVV10, harmonic, with imaginary wavenumbers written as negative", "moving_atoms": "C10H12Mo", "zero_point_energy_less_the_reactants_eV": -0.23, "wavenumbers_per_cm": [3238, 3231, 3212, 3207, 3195, 3170, 3145, 3129, 2909, 2829, 1723, 1487, 1449, 1443, 1384, 1374, 1297, 1276, 1275, 1235, 1187, 1161, 1130, 1116, 1074, 1069, 1030, 1020, 1017, 1000, 993, 970, 947, 916, 914, 896, 894, 855, 847, 839, 832, 816, 801, 789, 741, 704, 679, 610, 604, 595, 560, 483, 425, 403, 338, 324, 314, 311, 234, 214, 206, 180, 169, 134, 116, 81, 45, 31, -570]}, "positions_Å": {"the saddle": "W50 2.76 7.74 12.76; W53 6.39 5.15 12.72; W54 5.51 7.75 12.75; W55 4.53 10.37 12.64; W58 8.28 7.77 12.74; W59 7.31 10.35 12.71; Mo65 4.44 6.31 14.79; C66 4.34 6.21 17.16; C67 3.02 6.04 16.67; C68 2.97 4.82 15.94; C69 4.28 4.25 15.95; C70 5.13 5.11 16.71; H71 4.69 7.03 17.76; H72 2.20 6.71 16.82; H73 2.10 4.39 15.48; H74 4.57 3.31 15.51; H75 6.17 4.95 16.90; C76 7.47 7.91 14.84; C77 8.10 9.23 14.81; C78 7.07 10.27 14.83; C79 5.81 9.57 14.48; C80 5.98 8.10 14.87; H81 7.91 7.09 15.40; H82 9.09 9.42 15.22; H83 7.11 11.14 15.48; H84 4.87 10.06 14.84; H85 5.52 7.95 15.86; H86 6.77 5.10 14.45; H87 3.22 7.60 14.62", "the path's end": "W50 2.75 7.75 12.76; W53 6.34 5.17 12.67; W54 5.49 7.73 12.75; W55 4.54 10.37 12.64; W56 7.31 2.59 12.65; W57 9.11 5.15 12.66; W58 8.26 7.77 12.75; W59 7.31 10.35 12.73; Mo65 4.31 6.38 14.79; C66 4.41 6.21 17.13; C67 3.06 6.00 16.76; C68 2.99 4.80 16.01; C69 4.31 4.28 15.89; C70 5.20 5.16 16.58; H71 4.77 7.03 17.73; H72 2.23 6.64 17.00; H73 2.10 4.34 15.60; H74 4.60 3.35 15.42; H75 6.26 5.02 16.70; C76 7.42 7.89 14.84; C77 8.08 9.20 14.83; C78 7.07 10.25 14.85; C79 5.80 9.58 14.50; C80 5.93 8.11 14.87; H81 7.84 7.06 15.40; H82 9.07 9.36 15.24; H83 7.13 11.12 15.49; H84 4.87 10.09 14.84; H85 5.47 7.95 15.86; H86 7.65 4.29 13.77; H87 3.10 7.70 14.63"}}, {"sort": "scission of one of its C–H bonds", "equation": "MoCp₂H₂ → MoC₁₀H₁₀* + H* + H*, in which further bonds part too", "reacting_bonds": {"where_the_path's_search_began": "at a C bonded to two C, one H and one Mo, with the molecule's H brought to a W atom bonded to ten W, and its C to a W atom bonded to ten W", "bonds_to_break": ["C67–H72"], "pairs_that_the_search_drew_together": ["H72–W52", "C67–W64"]}, "outcome": "No barrier was found along this path. DFT followed it downhill to the reacted state. It starts 0.48 eV below the reactants apart, with the gas's nearest atom 3.3 Å from one of the surface's.", "doubts": ["Some of these results are doubtful; see the notes after them."], "values": [{"quantity": "reaction energy with all the products on the surface, from the reactants apart", "eV": {"r²SCAN+rVV10": -4.5, "optB88-vdW": -3.67, "rev-vdW-DF2": -3.88, "RPBE": -1.79, "r²SCAN+rVV10 on a finer k-mesh": -4.4}, "agreement": "The slab's 3 methods with dispersion agree on the sign, and span 0.83 eV, or 18% of r²SCAN+rVV10's value. RPBE, without dispersion, has the same sign as r²SCAN+rVV10."}], "states": [{"state": "the path's end", "is": "a minimum", "energy_eV": -4.5, "lengths_Å": {"C67–H72": 2.84, "H72–W52": 2.06, "C67–W64": 2.41}, "bonded_neighbours_Å": {"W52": "H72 2.06, C67 2.25, 10 W at 2.70 to 3.23", "W64": "H87 2.09, C67 2.41, 10 W at 2.70 to 3.21, Mo65 2.86", "C67": "C66 1.45, C68 1.45, W52 2.25, W64 2.41, Mo65 2.33", "H72": "W56 1.90, W53 2.04, W52 2.06"}, "bader_charges_e": {"W52": 0.36, "W64": 0.27, "C67": -0.5, "H72": -0.5, "sum over the atoms from the gas": -1.66}, "work_function_eV": 3.13, "dipole_e_Å": 1.22, "other_bonds_since_the_reactants": "W49–C68, W49–H73, W52–C67, W53–H72, W56–H72, W59–H87, W60–C77, W60–H82 and 5 more formed, and Mo65–H87 parted"}], "notes_on_the_results": {"doubts": ["By the path's end, W59–H87, W61–Mo65, W63–H87, W64–Mo65 and W64–H87 formed, and Mo65–H87 parted too. The energies include that."]}}], "other_sorts_that_were_searched": [{"sort": "scission of its Mo–C₅H₅ bond", "equation": "MoCp₂H₂ → MoH₂(C₅H₅)* + C₅H₅*", "outcome": "The potential ranked it behind those above, so DFT didn't follow it."}], "rates": {"about": "Rates are by transition-state theory, from each named method's energies on r²SCAN+rVV10's structures, with a value for each temperature. The spread is the range of the methods' logarithms. rev-vdW-DF2 and optB88-vdW are close kin, so their agreement shows little. Gases are ideal, with their translation, rigid rotation, symmetry number and spin. Calculated vibrations are r²SCAN+rVV10's harmonic ones, of the whole molecule and of the surface's light atoms that it engages. A small imaginary one counts as real, and any under 50 cm⁻¹ is raised to that. Estimated vibrations come from a rule of ours, which turns a gas's rigid motions into soft vibrations and is fitted to calculated ones, so their prefactors are only typical ones. On 919 calculated states, most of them outside that fit, it misses the free energy's thermal part by 12% on average (about 13-fold in a rate at 280 °C), and by far more with bulky ligands, so it's shifted to match a like calculated state where there is one. Every site is taken to cover 0.2 nm², to match the calculated one, to ignore its neighbours and to trap each molecule that strikes it while it's empty. Desorption follows from that by detailed balance. “At once” marks a constant over kT/h, about 10¹³ s⁻¹, where this theory fails and no spread is given. A reaction's rate is how fast an unreacted site is converted for good, if that were its only reaction. A product can fall back until its by-product leaves, or until a further step uses it up, which is assumed to take a second. Only the time that a site spends unreacted is counted, so a rate can exceed that step's. An H atom that splits off an arriving molecule on a metal is assumed not to return. The rate includes the wait for a molecule, so it can't exceed the collisions, and methods that all reach that limit may still differ on the barrier. Tunnelling, other conformers and a weakly bound molecule's free gliding are left out, so the spread isn't the whole error. These are single steps on an ideal face, and not rates of growth.", "celsius": [150, 250, 350, 450], "gas_pressure_Pa": 10, "log10_collisions_with_a_site_per_second": [4.2, 4.2, 4.1, 4.1], "the_whole_molecule": {"vibrations": "calculated", "entropy_of_adsorption_J_per_mol_K_at_250_C_and_1_bar": -201, "desorption": {"log10_prefactor_per_second_at_250_C": 18.5, "arrhenius_activation_energy_eV_at_250_C": {"r²SCAN+rVV10": 5.53, "rev-vdW-DF2": 4.92, "optB88-vdW": 4.69}, "log10_rate_constant_per_second": {"r²SCAN+rVV10": [-47.4, -34.8, -26.3, -20.1], "rev-vdW-DF2": [-40.1, -28.9, -21.3, -15.9], "optB88-vdW": [-37.4, -26.7, -19.5, -14.3], "spread": [10.0, 8.1, 6.8, 5.8]}}, "log10_share_of_sites_taken_if_it_did_not_react": {"r²SCAN+rVV10": [0.0, 0.0, 0.0, 0.0], "rev-vdW-DF2": [0.0, 0.0, 0.0, 0.0], "optB88-vdW": [0.0, 0.0, 0.0, 0.0], "spread": [0.0, 0.0, 0.0, 0.0]}}, "reactions": [{"equation": "MoCp₂H₂ → MoH(C₅H₅)₂* + H*", "note": "By r²SCAN+rVV10 at 150 °C its H could return within a second, so its rate holds only if that H is carried off.", "vibrations": "calculated", "over_its_transition_state_from_the_bound_molecule": {"log10_prefactor_per_second_at_250_C": 13.7, "arrhenius_activation_energy_eV_at_250_C": {"r²SCAN+rVV10": 0.38, "rev-vdW-DF2": 0.36, "optB88-vdW": 0.34}, "log10_rate_constant_per_second": {"r²SCAN+rVV10": [9.1, 10.0, 10.6, 11.0], "rev-vdW-DF2": [9.4, 10.2, 10.8, 11.2], "optB88-vdW": [9.6, 10.4, 10.9, 11.3], "spread": [0.5, 0.4, 0.3, 0.3]}}, "log10_reverse_rate_constant_per_second": {"r²SCAN+rVV10": [6.5, 7.8, 8.7, 9.3], "rev-vdW-DF2": [7.3, 8.4, 9.2, 9.8], "optB88-vdW": [7.6, 8.7, 9.5, 10.0], "spread": [1.1, 0.9, 0.8, 0.7]}, "log10_chance_that_a_colliding_molecule_reacts_before_it_leaves": {"r²SCAN+rVV10": [0.0, 0.0, 0.0, 0.0], "rev-vdW-DF2": [0.0, 0.0, 0.0, 0.0], "optB88-vdW": [0.0, 0.0, 0.0, 0.0], "spread": [0.0, 0.0, 0.0, 0.0]}, "log10_rate_per_site_per_second_if_it_were_the_only_reaction": {"r²SCAN+rVV10": [4.2, 4.2, 4.1, 4.1], "rev-vdW-DF2": [4.2, 4.2, 4.1, 4.1], "optB88-vdW": [4.2, 4.2, 4.1, 4.1], "spread": [0.0, 0.0, 0.0, 0.0]}}, {"equation": "MoCp₂H₂ → MoC₁₀H₁₀* + H* + H*, in which further bonds part too", "note": "No barrier was found on the path to its product. By r²SCAN+rVV10 at 150 °C its H could return within a second, so its rate holds only if that H is carried off.", "vibrations": "calculated and estimated", "log10_rate_per_site_per_second_if_it_were_the_only_reaction": {"r²SCAN+rVV10": [2.5, 4.1, 4.1, 4.1], "rev-vdW-DF2": [2.4, 4.0, 4.1, 4.1], "optB88-vdW": [2.7, 4.1, 4.1, 4.1], "spread": [0.3, 0.1, 0.0, 0.0]}}]}, "notes_on_the_results": {"doubts": ["The bound molecule has a bond far longer than in the gas (Mo–C, by 105%), so it's only loosely called whole. Its binding, and the barriers that count from it, are those of a molecule that has already opened or partly come apart."]}, "run_times": ["placing of the adsorbate's starts, by geometry alone: 3 s on 4 vCPUs (Intel Xeon).", "relaxations with a learned potential, and not DFT, 2 runs (87 atoms): 5 to 38 s each on one shared H100.", "anneals by molecular dynamics, and relaxations with a learned potential, and not DFT, 3 runs (87 atoms): 20 to 53 s each on one shared H100.", "search for poses with the learned potential PET-MAD-S 1.6.0 and D3 (87 atoms): 726 s on 16 vCPUs (AMD EPYC).", "r²SCAN+rVV10 relaxation, with the learned potential PET-MAD choosing the steps, 10 runs (64 to 87 atoms): 89 to 1,803 s each on 16 vCPUs (AMD EPYC, Intel Xeon).", "r²SCAN+rVV10 single point, with a search for lower electronic states, 10 runs (64 to 87 atoms): 486 to 1,646 s each on 16 vCPUs (AMD EPYC, Intel Xeon).", "r²SCAN+rVV10 relaxation of a molecule in the DFT code, with the learned potential PET-MAD choosing the steps, 2 runs (23 atoms): 229 to 402 s each on 8 vCPUs (AMD EPYC).", "r²SCAN+rVV10 single point of a molecule in the DFT code, with a search for lower electronic states, 2 runs (23 atoms): 94 to 110 s each on 8 vCPUs (Intel Xeon).", "search for the step's paths with the learned potential PET-MAD and D3(BJ), 3 runs (87 atoms): 1,149 to 3,927 s each on 32 vCPUs (AMD EPYC).", "r²SCAN+rVV10 search for saddles and their ends in the DFT code, with the learned potential PET-MAD choosing the steps, 2 runs (87 atoms): 931 to 3,175 s each on 32 vCPUs (AMD EPYC).", "rev-vdW-DF2 single point of a molecule in the DFT code, with a search for lower electronic states (23 atoms): 65 s on 8 vCPUs (Intel Xeon).", "optB88-vdW single point of a molecule in the DFT code, with a search for lower electronic states (23 atoms): 69 s on 8 vCPUs (Intel Xeon).", "RPBE single point of a molecule in the DFT code, with a search for lower electronic states (23 atoms): 42 s on 8 vCPUs (Intel Xeon).", "rev-vdW-DF2 single point, with a search for lower electronic states, 3 runs (64 to 87 atoms): 253 to 404 s each on 16 vCPUs (AMD EPYC).", "optB88-vdW single point, with a search for lower electronic states, 3 runs (64 to 87 atoms): 310 to 896 s each on 16 vCPUs (AMD EPYC, Intel Xeon).", "RPBE single point, with a search for lower electronic states, 3 runs (64 to 87 atoms): 242 to 403 s each on 16 vCPUs (AMD EPYC, Intel Xeon).", "r²SCAN+rVV10 single point, with a search for lower electronic states (64 atoms): 2,106 s on 32 vCPUs (Intel Xeon).", "rev-vdW-DF2 single points on 3 structures in the DFT code, with a search for lower electronic states (87 atoms): 998 s on 16 vCPUs (AMD EPYC).", "optB88-vdW single points on 3 structures in the DFT code, with a search for lower electronic states (87 atoms): 1,173 s on 16 vCPUs (AMD EPYC).", "RPBE single points on 3 structures in the DFT code, with a search for lower electronic states (87 atoms): 1,152 s on 16 vCPUs (Intel Xeon).", "r²SCAN+rVV10 single points on 3 structures in the DFT code, with a search for lower electronic states (87 atoms): 4,446 s on 60 vCPUs (Intel Xeon).", "r²SCAN+rVV10 single point, with a search for lower electronic states, 2 runs (87 atoms): 1,935 to 2,678 s each on 60 vCPUs (Intel Xeon).", "r²SCAN+rVV10 force constants by finite differences in the DFT code, 15 runs (87 atoms): 1,002 to 3,652 s each on 16 vCPUs (AMD EPYC, Intel Xeon).", "r²SCAN+rVV10 force constants by finite differences in the DFT code (23 atoms): 921 s on 8 vCPUs (AMD EPYC)."]}